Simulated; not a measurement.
{"formula": "MnB4", "space_group": "Pnnm", "property": "altermagnetism and spin splitting", "method": {"name": "r²SCAN", "program": "The DFT code and BoltzTraP2 26.3.1", "known_error": "Its classing of a given order agreed with a second analysis for all 137 antiferromagnets in our tests, and r²SCAN overstated the largest splitting by 40% in the one metal that we set against photoemission (Yang et al., arXiv:2405.12575)."}, "notes": ["A mean splitting is over a k-mesh with points where symmetry allows no splitting, which in our tests made it typically 5% too low, and can hide most of a small one.", "The search can miss an order that alternates from cell to cell, which would be no altermagnet. In our tests on 166 altermagnets that such a search had put below all other sorts of order, a missed one cut that lead by over 25% in a quarter of them, and lay below the altermagnet in two.", "The remaining notes are on the crystal's structure and ground state.", "r²SCAN can give a metal moments that are too large, or that the real one lacks, and can choose the wrong order."], "caution": "Some of these results are doubtful; see the notes after them.", "values": {"is_altermagnet": true, "largest_spin_moment_within_a_sphere_μB": 0.74, "wave_type": "d", "mean_splitting_in_the_top_1_eV_of_filled_states_eV": 0.038, "mean_splitting_in_the_bottom_1_eV_of_empty_states_eV": 0.11, "largest_splitting_in_those_filled_states_eV": 0.252, "largest_spin_polarisation_of_a_current_percent": null, "is_clearly_below_other_sorts_of_order": null, "best_other_order_less_best_altermagnet_meV_per_magnetic_atom": 4.1}, "structure": {"cell": {"a": 4.594, "b": 5.336, "c": 2.938}, "sites": [["Mn", "2a", 0, 0, 0], ["B", "4g", 0.1665, 0.3691, 0], ["B", "4g", 0.2345, 0.6835, 0]], "relaxed_in": "r²SCAN", "starting_structure": "a calculated one from the Materials Project"}, "ground_state": {"method": "r²SCAN", "program": "dft", "energy_above_hull_meV_per_atom": 0, "magnetic_order": "antiferromagnetic"}, "notes_on_the_results": {"notes": ["In the calculated order, spins are parallel out to 2.94 Å, and opposed in all of the Mn–Mn pairs at 3.81 Å and in none at 4.59 Å. The real crystal's pattern can be another.", "It is an altermagnet, of d-wave type. No translation or inversion takes one spin's atoms to the other's, but a twofold screw rotation does. So the two spins' bands are split, with a sign that changes across two surfaces through Γ. Of the orders that were searched, the best that isn't an altermagnet lies 4.1 meV per Mn higher. That compares the best order of each sort on the structure and k-points of the search's rougher runs, and so leaves out what each gains by relaxing.", "The splittings leave out spin–orbit coupling, and are between each band and the same band of the other spin at its k-point. The largest splitting found in the top 1 eV of the filled states is 0.25 eV, between −1.23 and −0.98 eV from the Fermi level, at a point near k = (0.3, 0.17, 0). Bands are paired in order of energy, which understates a splitting where they cross. By BoltzTraP2, at 300 K and with one relaxation time for both spins, a current is polarised by 3% at most, which is less than the k-mesh resolves. Here k is in the reciprocal axes of the conventional cell."]}, "run_times": {"this_property": ["BoltzTraP2, band interpolation and Boltzmann transport for one spin (10 atoms, 2 bands, 732 irreducible k-points): 6 s on 16 vCPUs (AMD EPYC)."]}}